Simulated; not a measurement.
{"formula": "SrIn6Sn2", "space_group": "P4/mmm", "property": "orbital make-up of the electronic states", "method": {"name": "r²SCAN, with Löwdin's projections of the states", "program": "our DFT code", "known_error": "In our tests on 61 crystals, our DFT code and VASP agreed within 0.05 eV on a centre and 1 point on a share nine times in ten, but another choice of orbitals often changes a share by 10 to 60% of itself, and typically moves a centre by 0.1 eV, or by 0.3 for an early metal's d and 0.7 for a metal's p."}, "notes": ["Our DFT code projects the states on free atoms' orbitals, made orthogonal by Löwdin's method, and our own script averages over energy, so counts and shares are approximate.", "A shell's centre is the mean energy of the middle 80% of its filled states, over all its element's atoms, and its marks are the means around their 10% and 90% points. Its count includes its share of the bonds, so a formally empty shell has one too.", "Energies are from the Fermi level, and states are counted down to −17 eV. A shell may have gaps between its marks, so its centre is a mean and needn't be a level. Weight in a distant band can pull a mark far out, and the centre too.", "Densities of states are of both spins, and are converged to about 5%, except beside narrow peaks and in dips. Those at the Fermi level are averaged over about 0.1 eV, so beside a steep edge they take in its tail.", "The rest of the states lies in shells that aren't named, such as most elements' outer s, or in no orbital, as between the atoms. Most metals' empty p shells aren't projected on, so their neighbours' counts and shares take in part of that weight.", "The empty d shell of Sr is projected on for the shares, and not for the counts.", "The d shell of Sr is wide enough to take in part of the neighbours' states, so its weight at the Fermi level can be too high.", "These states are calculated without spin–orbit coupling, which would split In 5p and Sn 5p.", "The remaining notes are on the crystal's structure and ground state.", "r²SCAN puts grey tin, the reference for Sn, about 0.1 eV per atom too far below white tin, the metal (against the real difference in Mehl et al., arXiv:2010.07168). So a metal's formation energy can be about 0.1 eV too high for each Sn atom, as our fit to measured intermetallics also finds, with a wide scatter. That changes its energy above the hull only where elemental Sn is a competing phase."], "caution": "The crystal's structure or ground state is in some doubt; see the notes after the results.", "values": {"filled_shells": {"In 5s": {"electrons_per_atom": 1.3, "centre_eV": -4.54, "lower_mark_eV": -8.5, "upper_mark_eV": -0.9}, "In 5p": {"electrons_per_atom": 1.7, "centre_eV": -3.54, "lower_mark_eV": -8.1, "upper_mark_eV": -0.6}, "Sn 5s": {"electrons_per_atom": 1.5, "centre_eV": -7.08, "lower_mark_eV": -9.3, "upper_mark_eV": -2.5}, "Sn 5p": {"electrons_per_atom": 3.0, "centre_eV": -2.53, "lower_mark_eV": -6.2, "upper_mark_eV": -0.5}}, "states_at_the_fermi_level_per_eV_per_atom": 0.41, "mean_states_per_eV_per_atom_in_ranges_from_the_fermi_level": {"−1.5 to 0 eV": 0.49, "−0.3 to 0 eV": 0.47, "0 to 0.3 eV": 0.39, "0 to 1.5 eV": 0.46}, "shares_at_the_fermi_level_percent": {"In 5p": 42, "Sn 5p": 24, "In 5s": 21, "Sr 4d": 8, "Sn 5s": 3, "the rest": 3}, "states_at_the_fermi_level_per_eV_per_atom_of_its_element": {"Sr 4d": 0.28, "In 5s": 0.13, "In 5p": 0.26, "Sn 5s": 0.057, "Sn 5p": 0.44}}, "structure": {"cell": {"a": 4.6, "c": 12.237}, "sites": [["Sr", "1a", 0, 0, 0], ["In", "1b", 0, 0, 0.5], ["In", "1d", 0.5, 0.5, 0.5], ["In", "4i", 0, 0.5, 0.2892], ["Sn", "2h", 0.5, 0.5, 0.1205]], "relaxed_in": "r²SCAN", "starting_structure": "a calculated one from the Alexandria database"}, "ground_state": {"method": "r²SCAN", "program": "our DFT code", "energy_above_hull_meV_per_atom": 76, "magnetic_order": "none"}, "notes_on_the_results": {"notes": ["Within 1.5 eV of the Fermi level the density of states, per eV and atom and averaged over about 0.1 eV, is highest (0.55) at +1.25 eV. Within 1.5 eV of the Fermi level it is lowest (0.38) at +0.10 eV.", "The remaining notes are on the crystal's structure and ground state.", "Another structure of this formula, one from Alexandria in space group P-3m1, lies 17 meV per atom below the crystal."]}, "run_times": {"this_property": ["Our DFT code, r²SCAN single point with density of states, 2 runs (9 atoms, 192 k-points, 1,176-point k-mesh for the density of states): 10 to 28 s each on 16 vCPUs.", "Of these, the runs added for the analysis of the shells (methods run: r²SCAN) used 2.7 vCPU-minutes.", "Of these, the runs added for the analysis of the Fermi level (methods run: r²SCAN) used 7.5 vCPU-minutes.", "A calculation may also rest on runs that weren't added for it."]}}